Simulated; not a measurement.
{"title": "Selective deposition: binding and first reactions of Hf(MeCp)₂Me(OMe) [methoxo(methyl)bis(methylcyclopentadienyl)hafnium] on Si(100)-(2×1), with one Cl on each dimer atom", "notation": "A star marks what is bound to the surface. MeCp is methylcyclopentadienyl, Me is methyl and OMe is methoxo.", "series": [{"series": "Selective deposition: Hf(MeCp)₂Me(OMe) [methoxo(methyl)bis(methylcyclopentadienyl)hafnium] on each surface", "what_changes": "the surface"}, {"series": "Selective deposition: each precursor on Si(100)-(2×1), with one Cl on each dimer atom", "what_changes": "the precursor"}], "method": {"slab": "The slab was cut from the bulk crystal, with 7 atomic layers and an H-capped back. The lowest 2 layers and their H are held. For this record DFT relaxed all but the 32 held atoms of the slab's 80 (Si₅₆H₁₆Cl₈), in a periodic cell of 10.87 by 10.87 Å at 90° (1.18 nm²) that is 32.5 Å high.", "dft": "Plane-wave PAW DFT in our DFT code, with a cutoff of 540 eV (around which the plane waves fade out), a 2×2 mesh of k-points shifted from Γ by 0.5 and 0.5 of a step, Gaussian smearing of 0.01 eV and a dipole correction. Each gas is one molecule in a box, at the same cutoff. Structures were converged on r²SCAN+rVV10's own forces, to 0.03 eV/Å unless a doubt says otherwise, by our optimiser, in which a learned potential only chooses the next point. Each energy is then a single point with a search for lower electronic states, magnetic ones included. The values in HSE06-D3(BJ), optB88-vdW and rev-vdW-DF2 are such single points on r²SCAN+rVV10's structures, and not those methods' own minima or saddles. VASP 6.6.1 repeated r²SCAN+rVV10's single points, with its own PAW datasets and a cutoff of 600 eV. ωB97M-V was run only where r²SCAN+rVV10 gives the slab a gap of over 1.2 eV in all the states concerned.", "search_for_poses": "Poses of the whole molecule were proposed by the learned potential PET-MAD-S 1.6.0 and another learned potential, from 240 starts and by brief heating. DFT relaxed 7 of the lowest. The bound state is the lowest that stayed whole, of those and of the reactions' own starts, and a lower one may exist.", "search_for_reactions": "The sorts of reaction were chosen by rule, from the molecule's groups and the face's sites. Each was searched with the potential PET-MAD (PET-MAD-S 1.6, learned from r²SCAN without spin), with D3(BJ) added, from many docked starts at a few sites of each kind and from the lowest poses, by climbing from half-made bonds and by driving them. A second search with a learned potential proposed further paths. DFT followed the likeliest paths of the likeliest sorts, going by their tops and by how firmly their products are held. A product is its own path's, and a lower one may lie at another site. A saddle has a negative curvature in DFT, and was followed down on both sides. No barrier was searched for between the gas, the bound state and a path's own start. A lower path, or another reaction altogether, may exist.", "warnings": "The optimiser's points go through the program's interface for dynamics, which can warn of a trajectory's energy whenever the search jumps to an unrelated structure. A real change of electronic state at a given structure shows against its single point, and is then listed as a doubt.", "states": "All of these are r²SCAN+rVV10's, unless a key names another method. An atom's number is its place in the cell, and a bonded neighbour is any atom within about 1.3 times the sum of the covalent radii, which at a saddle can be a mere contact. Energies count from the surface before the step, with any arriving gas far away. An imaginary wavenumber is from DFT's curvature along a direction that the optimiser's model gave, so its size is a lower limit. Bader's charges are left out where their basins were doubtful, and on a slab with covalent bonds between like atoms, where their signs can mislead. Löwdin's are on another scale, and are too positive by the electrons that their orbitals miss, as their mean shows. A slab's gap and edges are those of the whole thin slab at its k-points, surface states and underside included, so they aren't the material's own. Those points omit Γ, so they can overstate even the slab's gap, and serve only to compare states. Where a molecule has no bound empty level, its LUMO is a state of its box. The dipole is the whole cell's, and is positive where its positive end is on top. Lists of vibrations hold the other atoms still, and so can give a smaller imaginary one. Positions are those of the molecule and the atoms that hold it, with the vacuum along +z."}, "known_errors": ["This method's transition states missed our check against measurements: r²SCAN+rVV10 put 18 of 19, mostly of small molecules on silicon and metals, lower against the gas than experiments do, and was off by 0.38 eV on average (76% of their mean size, or 3.7 decades in a rate at 250 °C), and rev-vdW-DF2 by 0.30 eV (59%). A second check judged r²SCAN+rVV10's mean errors by pass marks that we fixed beforehand. Its measurements are mostly of small molecules, and its desorptions mostly of weakly bound ones, near 200 K. The 55 free-energy barriers to desorption from metals were 22% off, mostly too high, which passes, but is no better than guessing one value for all (rev-vdW-DF2 was 30% off, mostly too low, and misses). Without Au and Ag r²SCAN+rVV10's error is 32%, which would miss. The 31 on bare oxides and graphite were 18% off, which passes (rev-vdW-DF2 was 29% off, and misses). The 20 prefactors of desorption were 1.5 decades off, mostly too high, which only just passes, but is no better than guessing one value for all. The 16 free-energy barriers to a first reaction on metals were 26% off, mostly too low, which misses (rev-vdW-DF2 was 26% off, mostly too low, and misses). The 14 free-energy barriers to a layer's decomposition on metals were 51% off, mostly too high, which misses, and is no better than guessing one value for all (rev-vdW-DF2 was 50% off, and misses). The worst was four times too high, in a perfect layer that left its fragments no free site, and 3 more layers gave no value. The 10 chances that a precursor reacts at a collision were 4.2 decades off, too high in 8, which misses, and is no better than guessing one value for all (rev-vdW-DF2 was 4.0 decades off, too high in 8, and misses). About half of those references are our estimates from the dose that saturates a face, whereas the calculation is for its best site. The 12 chances that H₂ or CH₄ reacts at a collision with a metal were 1.6 decades off, too high in 12, which passes (rev-vdW-DF2 was 1.0 decades off, too high in 10, and passes). The 43 full layers' densities were 27% off, which misses. On metals the outcome was right for 42 of 43 molecules that react on heating, and 18 of 27 that leave whole, which misses. Another 5 of its slowest cases hadn't ended. No rate was checked for a precursor of Mo, Ru or Hf, on a native oxide, or for any precursor on a layer.", "In r²SCAN+rVV10, 39 bound states moved by 0.02 eV on average (1% of the binding), and by 0.2 eV at most. The tops of 34 fastest reactions moved by 0.11 eV (11% of the barrier): four were lower by 0.1 to 0.5 eV, and three were higher, the worst by 0.8 and 1.2 eV. Once a slower reaction's top fell by 0.5 eV, which made it the fastest. Both searches share their potentials and their rules for sites, so they can miss the same path.", "Outside the rates, energies are electronic ones, extrapolated to no smearing, with no zero-point, thermal or entropy terms and no spin–orbit coupling. They hold for this slab and coverage, and the slab's size wasn't varied for this case.", "The face is one ideal slab, without steps, defects or impurities other than any that its description names, and it carries one such molecule in each cell.", "These are calculated steps on ideal slabs, and no forecast of whether or where a film grows, even where the methods agree. A rule that we built on such steps called 22 of 50 published cases of selective deposition rightly (44%), where always saying “no selectivity” gets 25."], "binding": {"value": {"quantity": "adsorption energy, which is negative where it binds. With its sign turned it's the barrier to desorption, if none lies in the way of adsorption", "eV": {"r²SCAN+rVV10": -0.63, "HSE06-D3(BJ)": -0.69, "optB88-vdW": -0.84, "rev-vdW-DF2": -0.57, "r²SCAN+rVV10 in VASP": -0.65}, "agreement": "The slab's 4 methods with dispersion agree on the sign, and span 0.27 eV, or 43% of r²SCAN+rVV10's value."}, "relaxed_poses_above_the_lowest_in_r²SCAN+rVV10_eV": "0.00 (it reacted), 0.04 (it reacted), 1.19, 1.21, 1.23, 1.24, 1.26. These are the relaxations' own energies, before any search for a lower magnetic state.", "held_by": "no bond or hydrogen bond, going by distances", "shortest_distances_Å": {"its H to the face's Cl": 2.78}, "states": {"the surface alone": {"bonded_neighbours_Å": {"Cl73": "Si49 2.06", "Cl80": "Si56 2.06"}, "loewdin_charges_e": {"Cl73": -0.2, "Cl80": -0.2, "mean of all atoms": 0.04}, "gap_eV": {"r²SCAN+rVV10": 1.5, "HSE06-D3(BJ)": 1.95}, "band_edges_from_the_vacuum_eV": {"r²SCAN+rVV10": {"highest_filled": -6.22, "lowest_empty": -4.71}, "HSE06-D3(BJ)": {"highest_filled": -6.55, "lowest_empty": -4.6}}, "dipole_e_Å": -0.66}, "the free molecule": {"bonded_neighbours_Å": {"Hf81": "O113 1.93, 11 C at 2.26 to 2.56", "H92": "C85 1.08", "H110": "C108 1.09"}, "loewdin_charges_e": {"Hf81": 1.31, "H92": 0.21, "H110": 0.18, "mean of all atoms": 0.04}, "homo_lumo_gap_eV": {"r²SCAN+rVV10": 4.4, "HSE06-D3(BJ)": 5.19}}, "the bound molecule": {"bonded_neighbours_Å": {"Cl73": "Si49 2.06", "Cl80": "Si56 2.06", "Hf81": "O113 1.93, 11 C at 2.25 to 2.56", "H92": "C85 1.08", "H110": "C108 1.09"}, "loewdin_charges_e": {"Cl73": -0.17, "Cl80": -0.19, "Hf81": 1.3, "H92": 0.2, "H110": 0.17, "mean of all atoms": 0.04}, "gap_eV": {"r²SCAN+rVV10": 0.83, "HSE06-D3(BJ)": 1.41}, "dipole_e_Å": -0.45}}, "vibrations": {"method": "r²SCAN+rVV10, harmonic, with imaginary wavenumbers written as negative", "moving_atoms": "C14H20HfO", "zero_point_energy_less_the_reactants_eV": 0.02, "wavenumbers_per_cm": [3238, 3235, 3225, 3223, 3215, 3212, 3204, 3201, 3110, 3108, 3080, 3079, 3077, 3068, 3035, 3016, 3014, 3006, 2989, 2950, 1524, 1523, 1494, 1492, 1488, 1483, 1477, 1474, 1467, 1441, 1439, 1437, 1429, 1425, 1413, 1399, 1396, 1382, 1376, 1269, 1259, 1258, 1253, 1184, 1180, 1164, 1161, 1093, 1085, 1070, 1065, 1055, 1046, 1043, 1042, 991, 988, 952, 948, 906, 897, 874, 872, 869, 849, 816, 809, 801, 790, 655, 643, 640, 637, 632, 629, 621, 582, 480, 463, 350, 345, 336, 334, 287, 283, 277, 255, 246, 230, 213, 198, 179, 167, 155, 150, 136, 125, 124, 109, 72, 59, 53, 44, 34, 29, 18, 11, 7]}, "positions_Å": "Si49 3.21 4.95 14.93; Si56 0.50 2.21 14.93; Cl73 2.68 5.50 16.84; Cl80 0.01 2.69 16.87; Hf81 1.24 5.76 20.92; C82 2.91 4.27 22.05; C83 3.31 4.27 20.68; C84 4.58 4.82 20.13; C85 2.27 3.64 19.95; C86 1.27 3.22 20.86; C87 1.67 3.60 22.16; H88 3.50 4.67 22.86; H89 4.43 5.25 19.14; H90 5.33 4.03 20.04; H91 4.99 5.60 20.78; H92 2.25 3.51 18.88; H93 0.35 2.72 20.60; H94 1.12 3.42 23.07; C95 1.18 7.85 22.34; C96 0.00 7.90 21.57; C97 -0.36 8.92 20.53; C98 -0.81 6.81 21.98; C99 -0.13 6.09 22.99; C100 1.11 6.74 23.21; H101 2.02 8.53 22.26; H102 -0.72 9.84 21.01; H103 -1.15 8.55 19.88; H104 0.50 9.18 19.91; H105 -1.78 6.57 21.57; H106 -0.50 5.22 23.50; H107 1.86 6.44 23.93; C108 -0.40 5.35 19.44; H109 -0.90 6.29 19.15; H110 0.03 4.92 18.54; H111 -1.19 4.67 19.78; C112 3.01 8.01 19.39; O113 2.31 6.87 19.76; H114 2.78 8.29 18.36; H115 4.10 7.84 19.45; H116 2.77 8.87 20.03"}, "reactions": [{"sort": "a swap of its Me for the face's Cl", "equation": "Cl* + Hf(MeCp)₂Me(OMe) → Me* + Hf(MeCp)₂Cl(OMe)", "reacting_bonds": {"where_the_path's_search_began": "in place of a Cl atom bonded to one Si", "bonds_to_form": ["Hf81–Cl76", "C108–Si52"], "bonds_to_break": ["Cl76–Si52"], "bonds_free_to_break_or_stay": ["Hf81–C108"]}, "outcome": "Two saddles were found on the path.", "doubts": ["Some of these results are doubtful; see the notes after them."], "values": [{"quantity": "barrier, from the bound molecule to the highest saddle", "eV": {"r²SCAN+rVV10": 0.69, "HSE06-D3(BJ)": 0.69, "optB88-vdW": 0.64, "rev-vdW-DF2": 0.63, "r²SCAN+rVV10 in VASP": 0.71}, "agreement": "The slab's 4 methods with dispersion span 0.06 eV, or 9% of r²SCAN+rVV10's value."}, {"quantity": "energy of the highest saddle, from the reactants apart", "eV": {"r²SCAN+rVV10": 0.06, "HSE06-D3(BJ)": 0.0, "optB88-vdW": -0.2, "rev-vdW-DF2": 0.07, "r²SCAN+rVV10 in VASP": 0.06}, "agreement": "The slab's 4 methods with dispersion disagree on the sign, and span 0.27 eV, about a value near zero."}, {"quantity": "reaction energy with all the products on the surface, from the reactants apart", "eV": {"r²SCAN+rVV10": -1.82, "HSE06-D3(BJ)": -1.89, "optB88-vdW": -1.96, "rev-vdW-DF2": -1.72, "r²SCAN+rVV10 in VASP": -1.84}, "agreement": "The slab's 4 methods with dispersion agree on the sign, and span 0.24 eV, or 13% of r²SCAN+rVV10's value."}, {"quantity": "reaction energy with the by-product in the gas, from the reactants apart", "eV": {"r²SCAN+rVV10": -1.29, "HSE06-D3(BJ)": -1.3, "optB88-vdW": -1.25, "rev-vdW-DF2": -1.25, "r²SCAN+rVV10 in VASP": -1.29}, "agreement": "The slab's 4 methods with dispersion agree on the sign, and span 0.05 eV, or 4% of r²SCAN+rVV10's value."}, {"quantity": "desorption energy of the by-product, which includes the surface's relaxation afterwards, with no barrier searched for", "eV": {"r²SCAN+rVV10": 0.53, "HSE06-D3(BJ)": 0.59, "optB88-vdW": 0.71, "rev-vdW-DF2": 0.47, "r²SCAN+rVV10 in VASP": 0.55}, "agreement": "The slab's 4 methods with dispersion agree on the sign, and span 0.24 eV, or 45% of r²SCAN+rVV10's value."}], "notes": ["Where two minima follow each other on the path, the saddle between them wasn't located. They can differ in conformation or in bonding.", "In the potential, 2 of the 5 paths that were found reached the product with no saddle."], "states": [{"state": "the path's start", "is": "a minimum", "energy_eV": -0.55, "lengths_Å": {"Hf81–Cl76": 5.35, "C108–Si52": 5.12, "Cl76–Si52": 2.06, "Hf81–C108": 2.25}, "bonded_neighbours_Å": {"Si52": "Cl76 2.06, Si44 2.35, Si43 2.35, Si49 2.42", "Cl76": "Si52 2.06", "Hf81": "O113 1.94, 11 C at 2.25 to 2.57", "C108": "H109 1.09, H111 1.10, H110 1.10, Hf81 2.25"}, "loewdin_charges_e": {"Si52": 0.37, "Cl76": -0.19, "Hf81": 1.3, "C108": -0.79, "mean of all atoms": 0.04}, "gap_eV": {"r²SCAN+rVV10": 0.92, "HSE06-D3(BJ)": 1.52}, "dipole_e_Å": -0.44}, {"state": "saddle 1", "is": "a saddle", "energy_eV": 0.06, "lengths_Å": {"Hf81–Cl76": 4.6, "C108–Si52": 2.48, "Cl76–Si52": 2.18, "Hf81–C108": 2.39}, "angles_deg": {"Si52–Cl76–Hf81": 82, "C108–Hf81–Cl76": 36, "Cl76–Si52–C108": 80, "Hf81–C108–Si52": 162}, "imaginary_wavenumber_per_cm": 210, "bonded_neighbours_Å": {"Si52": "Cl76 2.18, Si43 2.37, Si44 2.40, Si49 2.49", "Cl76": "Si52 2.18", "Hf81": "O113 1.91, 11 C at 2.39 to 2.56", "C108": "H109 1.08, H110 1.08, H111 1.09, Hf81 2.39"}, "loewdin_charges_e": {"Si52": 0.41, "Cl76": -0.3, "Hf81": 1.32, "C108": -0.75, "mean of all atoms": 0.04}, "gap_eV": {"r²SCAN+rVV10": 1.45, "HSE06-D3(BJ)": 1.89}, "dipole_e_Å": 0.31}, {"state": "intermediate 1", "is": "a minimum", "energy_eV": -0.44, "lengths_Å": {"Hf81–Cl76": 4.6, "C108–Si52": 1.95, "Cl76–Si52": 2.64, "Hf81–C108": 2.52}}, {"state": "intermediate 2", "is": "a minimum", "energy_eV": -0.45, "lengths_Å": {"Hf81–Cl76": 4.69, "C108–Si52": 1.94, "Cl76–Si52": 3.23, "Hf81–C108": 2.59}, "other_bonds_since_the_reactants": "Si44–Cl76 formed"}, {"state": "saddle 2", "is": "a saddle", "energy_eV": -0.04, "lengths_Å": {"Hf81–Cl76": 3.53, "C108–Si52": 1.9, "Cl76–Si52": 3.21, "Hf81–C108": 2.77}, "angles_deg": {"Si52–Cl76–Hf81": 84, "C108–Hf81–Cl76": 56, "Cl76–Si52–C108": 67, "Hf81–C108–Si52": 150}, "imaginary_wavenumber_per_cm": 81, "bonded_neighbours_Å": {"Si52": "C108 1.90, Si43 2.36, Si44 2.36, Si49 2.40", "Cl76": "none", "Hf81": "O113 1.91, H111 2.34, 11 C at 2.46 to 2.77", "C108": "H110 1.09, H109 1.09, H111 1.10, Si52 1.90, Hf81 2.77"}, "loewdin_charges_e": {"Si52": 0.38, "Cl76": -0.61, "Hf81": 1.36, "C108": -0.68, "mean of all atoms": 0.04}, "gap_eV": {"r²SCAN+rVV10": 1.53, "HSE06-D3(BJ)": 1.98}, "dipole_e_Å": 0.59, "other_bonds_since_the_reactants": "Hf81–H111 formed"}, {"state": "the path's end", "is": "a minimum", "energy_eV": -1.82, "lengths_Å": {"Hf81–Cl76": 2.43, "C108–Si52": 1.87, "Cl76–Si52": 5.2, "Hf81–C108": 4.35}, "bonded_neighbours_Å": {"Si52": "C108 1.87, Si44 2.36, Si43 2.36, Si49 2.42", "Cl76": "Hf81 2.43", "Hf81": "O113 1.93, Cl76 2.43, 10 C at 2.50 to 2.55", "C108": "H110 1.09, H109 1.09, H111 1.09, Si52 1.87"}, "loewdin_charges_e": {"Si52": 0.37, "Cl76": -0.4, "Hf81": 1.29, "C108": -0.71, "mean of all atoms": 0.04}, "gap_eV": {"r²SCAN+rVV10": 1.51, "HSE06-D3(BJ)": 1.96}, "dipole_e_Å": -0.04}, {"state": "the surface after the step", "is": "a minimum", "lengths_Å": {"C108–Si52": 1.87}, "bonded_neighbours_Å": {"Si52": "C108 1.87, Si43 2.36, Si44 2.36, Si49 2.41", "C108": "H110 1.09, H109 1.09, H111 1.09, Si52 1.87"}, "loewdin_charges_e": {"Si52": 0.37, "C108": -0.72, "mean of all atoms": 0.04}, "gap_eV": {"r²SCAN+rVV10": 1.51, "HSE06-D3(BJ)": 1.96}, "band_edges_from_the_vacuum_eV": {"r²SCAN+rVV10": {"highest_filled": -6.02, "lowest_empty": -4.5}, "HSE06-D3(BJ)": {"highest_filled": -6.34, "lowest_empty": -4.38}}, "dipole_e_Å": -0.52}, {"state": "the leaving gas", "is": "a molecule of HfC₁₃H₁₇OCl", "lengths_Å": {"Hf81–Cl76": 2.43}, "bonded_neighbours_Å": {"Cl76": "Hf81 2.43", "Hf81": "O113 1.93, Cl76 2.43, 10 C at 2.48 to 2.57"}, "loewdin_charges_e": {"Cl76": -0.41, "Hf81": 1.29, "mean of all atoms": 0.04}, "homo_lumo_gap_eV": {"r²SCAN+rVV10": 4.16, "HSE06-D3(BJ)": 4.95}}], "vibrations_at_its_top": {"method": "r²SCAN+rVV10, harmonic, with imaginary wavenumbers written as negative", "moving_atoms": "C14H20ClHfOSi", "zero_point_energy_less_the_reactants_eV": 0.04, "wavenumbers_per_cm": [3254, 3238, 3233, 3223, 3222, 3211, 3208, 3208, 3203, 3197, 3121, 3118, 3085, 3080, 3059, 3044, 3043, 3020, 3019, 2978, 1525, 1523, 1498, 1491, 1488, 1482, 1475, 1470, 1467, 1432, 1431, 1428, 1422, 1400, 1399, 1383, 1380, 1376, 1344, 1259, 1255, 1254, 1251, 1177, 1170, 1163, 1101, 1096, 1067, 1063, 1049, 1046, 1043, 1040, 990, 988, 955, 952, 930, 918, 879, 871, 868, 858, 852, 847, 829, 821, 809, 800, 645, 644, 634, 633, 629, 622, 604, 475, 417, 370, 363, 356, 345, 342, 335, 332, 330, 296, 282, 260, 251, 236, 221, 214, 199, 182, 170, 157, 149, 136, 132, 130, 109, 97, 86, 78, 69, 61, 60, 43, 24, 22, 11, -208]}, "positions_Å": {"saddle 1": "Si43 4.02 1.45 13.74; Si44 6.63 4.13 13.71; Si49 3.26 4.94 14.91; Si52 4.96 3.13 15.12; Cl76 6.63 2.08 16.06; Hf81 3.86 2.31 19.73; C82 3.68 3.75 21.73; C83 2.38 3.78 21.16; C84 1.13 3.24 21.78; C85 2.48 4.42 19.91; C86 3.83 4.85 19.74; C87 4.56 4.45 20.86; H88 3.93 3.33 22.69; H89 0.37 3.07 21.02; H90 0.73 3.95 22.50; H91 1.31 2.30 22.30; H92 1.68 4.56 19.21; H93 4.21 5.39 18.89; H94 5.61 4.63 21.02; C95 5.05 0.75 21.26; C96 4.78 -0.05 20.12; C97 3.91 -1.26 20.08; C98 5.51 0.50 19.04; C99 6.28 1.60 19.52; C100 6.01 1.73 20.89; H101 4.65 0.59 22.24; H102 4.50 -2.16 20.30; H103 3.46 -1.41 19.10; H104 3.12 -1.20 20.83; H105 5.51 0.12 18.03; H106 6.94 2.21 18.92; H107 6.44 2.47 21.56; C108 4.05 2.84 17.41; H109 4.28 1.83 17.11; H110 3.05 3.22 17.24; H111 4.86 3.56 17.53; C112 1.05 0.59 19.68; O113 2.25 1.30 19.60; H114 1.03 -0.22 18.95; H115 0.19 1.24 19.48; H116 0.92 0.16 20.68", "the surface after the step": "Si43 4.02 1.45 13.74; Si44 6.71 4.13 13.74; Si49 3.24 4.92 14.93; Si52 4.94 3.21 15.01; C108 5.35 2.80 16.80; H109 6.14 2.05 16.85; H110 4.46 2.41 17.30; H111 5.68 3.70 17.32"}, "notes_on_the_results": {"doubts": ["Cl76–Si52 parted between intermediate 1 and intermediate 2, where no saddle was located, so the saddles given are those of other parts of the step.", "Another proposed path, which might be lower, came to nothing in DFT. The path has a hump, at which no saddle was found."]}}, {"sort": "a reaction in which the face's Si–Cl bond parts", "equation": "Hf(MeCp)₂Me(OMe) → HfC₁₃H₁₇O(Cl)* + CH₃*, with what it took from the face in brackets", "reacting_bonds": {"where_the_path's_search_began": "as in a pose that reacted while it was relaxed", "bonds_to_form": ["C108–Si50"], "bonds_to_break": ["Si50–Cl74"], "pairs_that_the_search_drew_together": ["Hf81–Cl74"], "bonds_free_to_break_or_stay": ["Hf81–C108"]}, "outcome": "One saddle was found on the path.", "doubts": ["Some of these results are doubtful; see the notes after them."], "values": [{"quantity": "barrier, from the bound molecule to the highest saddle", "eV": {"r²SCAN+rVV10": 1.77, "HSE06-D3(BJ)": 1.81, "optB88-vdW": 1.69, "rev-vdW-DF2": 1.66, "r²SCAN+rVV10 in VASP": 1.79}, "agreement": "The slab's 4 methods with dispersion span 0.15 eV, or 8% of r²SCAN+rVV10's value."}, {"quantity": "energy of the highest saddle, from the reactants apart", "eV": {"r²SCAN+rVV10": 1.14, "HSE06-D3(BJ)": 1.12, "optB88-vdW": 0.85, "rev-vdW-DF2": 1.09, "r²SCAN+rVV10 in VASP": 1.14}, "agreement": "The slab's 4 methods with dispersion agree on the sign, and span 0.29 eV, or 25% of r²SCAN+rVV10's value."}, {"quantity": "reaction energy with all the products on the surface, from the reactants apart", "eV": {"r²SCAN+rVV10": -1.82, "HSE06-D3(BJ)": -1.9, "optB88-vdW": -1.97, "rev-vdW-DF2": -1.73, "r²SCAN+rVV10 in VASP": -1.84}, "agreement": "The slab's 4 methods with dispersion agree on the sign, and span 0.24 eV, or 13% of r²SCAN+rVV10's value."}], "states": [{"state": "the saddle", "is": "a saddle", "energy_eV": 1.14, "lengths_Å": {"C108–Si50": 2.6, "Si50–Cl74": 2.23, "Hf81–Cl74": 4.3, "Hf81–C108": 2.54}, "angles_deg": {"Cl74–Si50–C108": 77, "Hf81–C108–Si50": 144}, "imaginary_wavenumber_per_cm": 294, "bonded_neighbours_Å": {"Si50": "Cl74 2.23, Si42 2.43, Si53 2.45, Si41 2.49", "Cl74": "Si50 2.23", "Hf81": "O113 1.91, 11 C at 2.48 to 2.57", "C108": "H111 1.08, H109 1.08, H110 1.09, Hf81 2.54"}, "loewdin_charges_e": {"Si50": 0.39, "Cl74": -0.3, "Hf81": 1.34, "C108": -0.73, "mean of all atoms": 0.04}, "gap_eV": {"r²SCAN+rVV10": 1.45, "HSE06-D3(BJ)": 1.88}, "dipole_e_Å": 0.36}, {"state": "the path's end", "is": "a minimum", "energy_eV": -1.82, "lengths_Å": {"C108–Si50": 1.87, "Si50–Cl74": 4.99, "Hf81–Cl74": 2.43, "Hf81–C108": 4.68}, "bonded_neighbours_Å": {"Si50": "C108 1.87, Si42 2.36, Si41 2.36, Si53 2.42", "Cl74": "Hf81 2.43", "Hf81": "O113 1.95, Cl74 2.43, 10 C at 2.47 to 2.57", "C108": "H110 1.09, H111 1.09, H109 1.09, Si50 1.87"}, "loewdin_charges_e": {"Si50": 0.37, "Cl74": -0.39, "Hf81": 1.3, "C108": -0.72, "mean of all atoms": 0.04}, "gap_eV": {"r²SCAN+rVV10": 1.4, "HSE06-D3(BJ)": 1.96}, "dipole_e_Å": -0.2}], "notes_on_the_results": {"doubts": ["Its product is a neutral HfC₁₃H₁₇OCl with no bond to the face, which could desorb. That wasn't calculated, so its rate isn't that of anything's staying, and leaves out any escape before that product falls back."]}}], "other_sorts_that_were_searched": [{"sort": "scission of its Hf–Me bond", "equation": "Hf(MeCp)₂Me(OMe) → Hf(MeCp)₂(OMe)* + Me*", "outcome": "The potential ranked it behind those above, so DFT didn't follow it."}, {"sort": "a swap of its OMe for the face's Cl", "equation": "Cl* + Hf(MeCp)₂Me(OMe) → OMe* + Hf(MeCp)₂MeCl", "outcome": "The potential ranked it behind those above, so DFT didn't follow it."}], "rates": {"about": "Rates are by transition-state theory, from each named method's energies on r²SCAN+rVV10's structures, with a value for each temperature. The spread is the range of the methods' logarithms. rev-vdW-DF2 and optB88-vdW are close kin, so their agreement shows little. Gases are ideal, with their translation, rigid rotation, symmetry number and spin. Calculated vibrations are r²SCAN+rVV10's harmonic ones, of the whole molecule and of the surface's light atoms that it engages. A small imaginary one counts as real, and any under 50 cm⁻¹ is raised to that. Estimated vibrations come from a rule of ours, which turns a gas's rigid motions into soft vibrations and is fitted to calculated ones, so their prefactors are only typical ones. On 919 calculated states, most of them outside that fit, it misses the free energy's thermal part by 12% on average (about 13-fold in a rate at 280 °C), and by far more with bulky ligands, so it's shifted to match a like calculated state where there is one. Every site is taken to cover 0.2 nm², to match the calculated one, to ignore its neighbours and to trap each molecule that strikes it while it's empty. Desorption follows from that by detailed balance. “At once” marks a constant over kT/h, about 10¹³ s⁻¹, where this theory fails and no spread is given. A reaction's rate is how fast an unreacted site is converted for good, if that were its only reaction. A product can fall back until its by-product leaves, or until a further step uses it up, which is assumed to take a second. Only the time that a site spends unreacted is counted, so a rate can exceed that step's. The rate includes the wait for a molecule, so it can't exceed the collisions, and methods that all reach that limit may still differ on the barrier. Tunnelling, other conformers and a weakly bound molecule's free gliding are left out, so the spread isn't the whole error. These are single steps on an ideal face, and not rates of growth.", "celsius": [150, 250, 350, 450], "gas_pressure_Pa": 10, "log10_collisions_with_a_site_per_second": [4.1, 4.1, 4.0, 4.0], "the_whole_molecule": {"vibrations": "calculated", "entropy_of_adsorption_J_per_mol_K_at_250_C_and_1_bar": -203, "desorption": {"log10_rate_constant_per_second": {"r²SCAN+rVV10": [12.3, "at once", "at once", "at once"], "rev-vdW-DF2": ["at once", "at once", "at once", "at once"], "optB88-vdW": [9.8, 11.4, 12.6, "at once"], "HSE06-D3(BJ)": [11.5, 12.8, "at once", "at once"]}}, "log10_share_of_sites_taken_if_it_did_not_react": {"r²SCAN+rVV10": [-8.2, -9.4, -10.2, -10.8], "rev-vdW-DF2": [-8.9, -10.0, -10.7, -11.2], "optB88-vdW": [-5.6, -7.4, -8.5, -9.3], "HSE06-D3(BJ)": [-7.4, -8.8, -9.7, -10.3], "spread": [3.3, 2.6, 2.2, 1.9]}}, "reactions": [{"equation": "Cl* + Hf(MeCp)₂Me(OMe) → Me* + Hf(MeCp)₂Cl(OMe)", "vibrations": "calculated", "over_its_transition_state_from_the_bound_molecule": {"log10_prefactor_per_second_at_250_C": 11.8, "arrhenius_activation_energy_eV_at_250_C": {"r²SCAN+rVV10": 0.71, "rev-vdW-DF2": 0.65, "optB88-vdW": 0.66, "HSE06-D3(BJ)": 0.71}, "log10_rate_constant_per_second": {"r²SCAN+rVV10": [3.4, 5.0, 6.1, 6.8], "rev-vdW-DF2": [4.0, 5.5, 6.5, 7.3], "optB88-vdW": [4.0, 5.5, 6.5, 7.2], "HSE06-D3(BJ)": [3.3, 5.0, 6.0, 6.8], "spread": [0.7, 0.5, 0.5, 0.5]}}, "log10_reverse_rate_constant_per_second": {"r²SCAN+rVV10": [-10.3, -6.1, -3.2, -1.1], "rev-vdW-DF2": [-9.2, -5.1, -2.4, -0.4], "optB88-vdW": [-8.9, -4.9, -2.2, -0.3], "HSE06-D3(BJ)": [-10.5, -6.2, -3.3, -1.2], "spread": [1.6, 1.3, 1.1, 0.9]}, "desorption_of_its_by_product": {"log10_rate_constant_per_second": {"r²SCAN+rVV10": ["at once", "at once", "at once", "at once"], "rev-vdW-DF2": ["at once", "at once", "at once", "at once"], "optB88-vdW": [11.3, 12.7, "at once", "at once"], "HSE06-D3(BJ)": [12.7, "at once", "at once", "at once"]}}, "log10_chance_that_a_colliding_molecule_reacts_before_it_leaves": {"r²SCAN+rVV10": [-8.9, -8.5, -8.2, -8.0], "rev-vdW-DF2": [-8.9, -8.5, -8.2, -8.0], "optB88-vdW": [-5.8, -6.0, -6.1, -6.1], "HSE06-D3(BJ)": [-8.2, -7.9, -7.7, -7.5], "spread": [3.1, 2.5, 2.1, 1.9]}, "log10_rate_per_site_per_second_if_it_were_the_only_reaction": {"r²SCAN+rVV10": [-4.8, -4.4, -4.2, -4.0], "rev-vdW-DF2": [-4.8, -4.5, -4.2, -4.0], "optB88-vdW": [-1.7, -1.9, -2.0, -2.1], "HSE06-D3(BJ)": [-4.0, -3.8, -3.6, -3.5], "spread": [3.1, 2.6, 2.2, 1.9]}}, {"equation": "Hf(MeCp)₂Me(OMe) → HfC₁₃H₁₇O(Cl)* + CH₃*, with what it took from the face in brackets", "vibrations": "calculated and estimated", "over_its_transition_state_from_the_bound_molecule": {"log10_prefactor_per_second_at_250_C": 11.8, "log10_rate_constant_per_second": {"r²SCAN+rVV10": [-9.5, -5.4, -2.6, -0.6], "rev-vdW-DF2": [-8.2, -4.4, -1.8, 0.1], "optB88-vdW": [-8.5, -4.7, -2.0, -0.1], "HSE06-D3(BJ)": [-10.0, -5.8, -3.0, -0.9], "spread": [1.8, 1.4, 1.2, 1.0]}}, "log10_rate_per_site_per_second_if_it_were_the_only_reaction": {"r²SCAN+rVV10": [-17.6, -14.8, -12.9, -11.4], "rev-vdW-DF2": [-17.1, -14.4, -12.5, -11.1], "optB88-vdW": [-14.2, -12.0, -10.5, -9.4], "HSE06-D3(BJ)": [-17.3, -14.6, -12.7, -11.3], "spread": [3.4, 2.8, 2.4, 2.0]}}]}, "run_times": ["relaxations with a learned potential, and not DFT, 2 runs (116 atoms): 3 to 42 s each on one shared H100.", "anneals by molecular dynamics, and relaxations with a learned potential, and not DFT, 3 runs (83 to 116 atoms): 22 to 100 s each on one shared H100.", "search for poses with the learned potential PET-MAD-S 1.6.0 and D3 (116 atoms): 1,357 s on 16 vCPUs (Intel Xeon).", "r²SCAN+rVV10 relaxation in our DFT code, with the learned potential PET-MAD choosing the steps, 13 runs (80 to 116 atoms): 42 to 751 s each on 16 vCPUs (AMD EPYC, Intel Xeon).", "r²SCAN+rVV10 single point in our DFT code, with a search for lower electronic states, 16 runs (80 to 116 atoms): 72 to 487 s each on 16 vCPUs (AMD EPYC, Intel Xeon).", "r²SCAN+rVV10 relaxation of a molecule in our DFT code, with the learned potential PET-MAD choosing the steps, 2 runs (33 to 36 atoms): 74 to 149 s each on 16 vCPUs (AMD EPYC, Intel Xeon).", "r²SCAN+rVV10 single point of a molecule in our DFT code, with a search for lower electronic states, 2 runs (33 to 36 atoms): 57 to 294 s each on 16 vCPUs (AMD EPYC, Intel Xeon).", "search for the step's paths with the learned potential PET-MAD and D3(BJ), 3 runs (116 atoms): 2,593 to 8,021 s each on 16 vCPUs (Intel Xeon).", "first guesses at the step's saddles with the learned potential PET-MAD and D3(BJ), 3 runs (116 atoms): 340 to 459 s each on 16 vCPUs (Intel Xeon).", "searches for saddles and their ends with a learned potential, and not DFT, 9 runs (116 atoms): 12 to 560 s each on one shared H100.", "checks of the proposed structures with the learned potential PET-MAD and D3(BJ), 3 runs (116 atoms): 247 to 407 s each on 8 vCPUs (AMD EPYC).", "r²SCAN+rVV10 search for saddles and their ends in our DFT code, with the learned potential PET-MAD choosing the steps, 2 runs (116 atoms): 1,281 to 4,520 s each on 32 vCPUs (AMD EPYC, Intel Xeon).", "rev-vdW-DF2 single point of a molecule in our DFT code, with a search for lower electronic states, 2 runs (33 to 36 atoms): 27 to 28 s each on 16 vCPUs (AMD EPYC).", "optB88-vdW single point of a molecule in our DFT code, with a search for lower electronic states, 2 runs (33 to 36 atoms): 40 s each on 16 vCPUs (AMD EPYC, Intel Xeon).", "HSE06-D3(BJ) single point of a molecule in our DFT code, with a search for lower electronic states (36 atoms): 16 s on one H200.", "HSE06-D3(BJ) single point of a molecule in our DFT code, with a search for lower electronic states (33 atoms): 126 s on 16 vCPUs (Intel Xeon).", "rev-vdW-DF2 single point in our DFT code, with a search for lower electronic states, 2 runs (80 to 116 atoms): 73 to 427 s each on 16 vCPUs (Intel Xeon).", "optB88-vdW single point in our DFT code, with a search for lower electronic states, 2 runs (80 to 116 atoms): 158 to 230 s each on 16 vCPUs (AMD EPYC, Intel Xeon).", "HSE06-D3(BJ) single point in our DFT code, with a search for lower electronic states, 2 runs (80 to 116 atoms): 276 to 1,560 s each on 16 vCPUs (AMD EPYC, Intel Xeon).", "rev-vdW-DF2 single points on 5 structures in our DFT code, with a search for lower electronic states (116 atoms): 1,059 s on 16 vCPUs (Intel Xeon).", "optB88-vdW single points on 5 structures in our DFT code, with a search for lower electronic states (116 atoms): 431 s on 16 vCPUs (AMD EPYC).", "HSE06-D3(BJ) single points on 5 structures in our DFT code, with a search for lower electronic states (116 atoms): 3,606 s on 16 vCPUs (AMD EPYC).", "rev-vdW-DF2 single points on 3 structures in our DFT code, with a search for lower electronic states (116 atoms): 250 s on 16 vCPUs (AMD EPYC).", "optB88-vdW single points on 3 structures in our DFT code, with a search for lower electronic states (116 atoms): 334 s on 16 vCPUs (AMD EPYC).", "HSE06-D3(BJ) single points on 3 structures in our DFT code, with a search for lower electronic states (116 atoms): 1,626 s on 16 vCPUs (AMD EPYC).", "r²SCAN+rVV10 force constants by finite differences in our DFT code, 13 runs (33 to 116 atoms): 304 to 4,475 s each on 16 vCPUs (AMD EPYC, Intel Xeon)."]}